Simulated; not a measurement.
{"conductor": "TiC (rock salt)", "boundary": "Σ7 (321)[-111] symmetric tilt boundary", "disorientation_deg": 38.2, "series": ["The resistance of grain boundaries in TiC (rock salt): symmetric tilt about [-111]", "The resistance of grain boundaries in TiC (rock salt): symmetric tilt about [11-2]", "The resistance of the Σ7 (321)[-111] symmetric tilt boundary in cubic conductors"], "method": "Landauer transmission at zero bias between two semi-infinite perfect crystals, from plane-wave PAW DFT in our DFT code, in r²SCAN, PBEsol and LAK (the meta-GGA of Lebeda, Aschebrock and Kümmel), all on one structure. The junction's potential comes from a slab of 234 atoms, with about 25 Å or more of each crystal, k-points that span 57 Å or more, Fermi–Dirac occupations at 300 K and no search for lower electronic states. Each crystal's potential comes from a bulk run of its own. The plane waves fade out smoothly around 390 eV in r²SCAN, 390 eV in PBEsol and 570 eV in LAK. The conductance per area, G, is averaged over the electrons' energies at 300 K, with the atoms at rest, and is summed over 1,736 inequivalent k-points in r²SCAN, which the program refined. With G₁ and G₂ the perfect crystals' ballistic conductances, the specific resistance is 1/G − (1/G₁ + 1/G₂)/2, a formula that takes the arriving electrons' directions to be randomised. 1 fΩ m² is 10⁻¹⁵ Ω m². In r²SCAN, PBEsol and LAK we left out the program's second self-consistent run, at 300 K and on refined k-points.", "structure_found_by": "The clean boundary is flat, ordered and at 0 K. 3,763 trials on interatomic potentials, ranked by the learned potential PET-MAD, proposed its forms, at the crystal's own composition. r²SCAN relaxed the best in a periodic bicrystal, whose boundaries are about 12 Å apart, and this is the lowest that ended soundly, or the simplest that ties with it. It was then set between two perfect crystals at r²SCAN's lattice, which were held at the offset of that bicrystal's grains, and r²SCAN relaxed the 18 Å between them again, in a slab with about 7 Å or more of each.", "tests": "On 15 ordered grain boundaries in 11 conductors, 25 Å of each crystal in the slab changed the resistance by at most 0.5%. Relaxing a region about 10 Å thicker around each of those boundaries changed its resistance by at most 2%. As a second code, SIESTA with TBtrans repeated 200 of our smaller ordered boundaries in PBEsol, on the same structures and by the same formula. Of those, 95 had a guest, and 183 were drawn at random. It gave no result on 2 more. Our DFT code's whole resistance differed from SIESTA's by a median 1.3%, and by at most 20%.", "lab_check": "We found no usable measurement of the resistance of a boundary or fault in such a compound. On elemental metals' clean boundaries this method missed its lab check, as in earlier studies, since real polycrystals resisted up to several times as much.", "results": {"r²SCAN": {"specific_resistance_fOhm_m2": 18.7, "conductance_per_fOhm_m2": 0.04593, "perfect_crystal's_ballistic_conductance_per_fOhm_m2": 0.326, "percent_of_channels_reflected": 85.9, "program's_estimate_of_the_k_sum's_error_in_the_conductance_percent": 0.9}, "PBEsol": {"specific_resistance_fOhm_m2": 17.5, "conductance_per_fOhm_m2": 0.04849, "perfect_crystal's_ballistic_conductance_per_fOhm_m2": 0.324, "percent_of_channels_reflected": 85.0, "program's_estimate_of_the_k_sum's_error_in_the_conductance_percent": 0.9}, "LAK": {"specific_resistance_fOhm_m2": 17.8, "conductance_per_fOhm_m2": 0.04809, "perfect_crystal's_ballistic_conductance_per_fOhm_m2": 0.331, "percent_of_channels_reflected": 85.5, "program's_estimate_of_the_k_sum's_error_in_the_conductance_percent": 0.9}}, "range_across_methods_as_percent_of_their_mean": 6.5, "resistivity_that_one_such_boundary_across_a_line_every_10_nm_would_add_uOhm_cm": {"r²SCAN": 187, "PBEsol": 175, "LAK": 178}, "copper_calculated_likewise": {"boundary": "Σ5 (210)[001] symmetric tilt boundary", "specific_resistance_fOhm_m2": {"r²SCAN": 0.142, "PBEsol": 0.14, "LAK": 0.146}, "this_boundary's_over_that": {"r²SCAN": 130, "PBEsol": 120, "LAK": 120}}, "the_boundary": {"about": "In r²SCAN, for the clean boundary in the periodic bicrystal. A bond joins unlike atoms within 2.7 Å. An atom is disturbed if its neighbours lie, as a root mean square, over a tenth of the shortest bond from their places in either grain.", "lattice_constants_A": [4.328, 4.328, 4.328], "energy_J_m2": 2.554, "excess_volume_A3_per_A2": 0.33, "repeat's_area_A2": 35.0, "the_boundary's_plane_is": "no mirror or glide plane", "disturbed_atoms_per_nm2": 62.8, "net_bonds_missing_per_nm2": 14.3, "shortest_distances_A": {"bicrystal": {"C–C": 1.38, "C–Ti": 1.97, "Ti–Ti": 2.7}, "bulk": {"C–C": 3.06, "C–Ti": 2.16, "Ti–Ti": 3.06}}}, "its_electrons": {"method": "r²SCAN", "percent_reflected_at_0.15_eV_below_the_Fermi_level_at_it_and_0.15_eV_above": [90, 86, 79], "least_and_most_Bader_charge_e": {"between_the_crystals": {"C": [-1.89, -1.09], "Ti": [1.46, 1.79]}, "in_the_lower_crystal": {"C": -1.79, "Ti": 1.79}}}, "structure": {"repeat_in_the_plane_A": [[4.997, 4.6743, 0.0], [-2.4985, 4.6743, 0.0]], "lower_crystal": {"fills_the_heights_below_A": 3.332, "vectors_A": [[-2.4985, 4.6743, 0.0], [-4.997, -4.6743, 0.0], [0.0, -3.0049, 0.5783]], "atoms_A": [["Ti", -1.079, 1.886, 3.043], ["C", 0.171, 2.554, 6.512]]}, "atoms_between_A": [["C", 0.17, 3.555, 3.619], ["Ti", 1.42, 8.23, 3.622], ["C", 0.173, 0.549, 4.193], ["Ti", 1.422, 5.226, 4.193], ["C", 2.668, 6.895, 4.775], ["Ti", 1.419, 2.219, 4.765], ["C", 2.67, 3.89, 5.354], ["Ti", -1.077, 3.886, 5.342], ["C", 0.167, 5.557, 5.935], ["Ti", 3.92, 5.556, 5.926], ["C", 0.167, 2.548, 6.513], ["Ti", 1.423, 7.228, 6.498], ["Ti", 1.427, 4.219, 7.064], ["C", 2.671, 8.893, 7.097], ["Ti", -1.08, 5.892, 7.621], ["C", 2.679, 5.889, 7.675], ["Ti", -1.085, 2.875, 8.218], ["C", 2.658, 2.887, 8.247], ["Ti", 3.934, 4.565, 8.812], ["C", 0.165, 4.548, 8.816], ["Ti", 1.417, 6.222, 9.346], ["C", 0.16, 1.563, 9.479], ["Ti", 1.404, 3.207, 9.905], ["C", 2.671, 7.888, 10.041], ["Ti", -1.035, 4.878, 10.451], ["C", 2.725, 4.839, 10.585], ["C", 0.197, 6.537, 11.079], ["Ti", 3.91, 6.654, 11.18], ["Ti", 1.35, 8.125, 11.642], ["C", 0.023, 3.648, 11.852], ["Ti", 1.43, 5.189, 12.046], ["C", -0.354, 6.448, 12.402], ["C", 2.452, 6.721, 12.97], ["Ti", -1.355, 4.733, 13.313], ["C", 2.251, 7.844, 13.744], ["Ti", 0.962, 2.958, 13.771], ["C", -0.11, 1.408, 14.363], ["Ti", 1.001, 6.222, 14.505], ["C", -0.144, 4.433, 14.89], ["Ti", 3.632, 4.469, 14.982], ["C", 2.303, 2.805, 15.494], ["Ti", -1.404, 2.738, 15.567], ["C", 2.325, 5.792, 16.059], ["Ti", 1.079, 1.108, 16.159], ["C", 2.322, 8.795, 16.653], ["Ti", 1.087, 4.122, 16.68], ["C", -0.176, 2.453, 17.248], ["Ti", 1.073, 7.138, 17.297], ["C", -0.173, 5.46, 17.83], ["Ti", 3.575, 5.455, 17.862], ["C", 2.328, 3.792, 18.406], ["Ti", -1.414, 3.784, 18.426], ["C", 2.325, 6.792, 18.983], ["Ti", 1.078, 2.12, 19.004], ["C", -0.173, 0.451, 19.566], ["Ti", 1.081, 5.124, 19.576], ["C", -0.173, 3.457, 20.143], ["Ti", 3.576, 3.456, 20.156], ["C", -0.171, 6.462, 20.728], ["Ti", 3.578, 6.461, 20.732], ["C", 2.326, 4.792, 21.303], ["Ti", -1.421, 4.792, 21.301]], "upper_crystal": {"fills_the_heights_above_A": 21.59, "vectors_A": [[2.4985, -4.6743, 0.0], [4.997, 4.6743, 0.0], [0.0, 3.0049, 0.5783]], "atoms_A": [["Ti", 3.577, 7.462, 15.517], ["C", 2.328, 6.795, 18.987]]}}, "run_times": ["r²SCAN relaxation between two leads, in our DFT code (110 atoms): 152 s on 32 vCPUs (Intel Xeon).", "r²SCAN transmission in our DFT code (234 atoms): 308 s on one H100.", "PBEsol transmission in our DFT code (234 atoms): 294 s on one H100.", "LAK transmission in our DFT code (234 atoms): 370 s on one H100."]}